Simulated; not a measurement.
{"formula": "C13H22O", "space_group": "P-1", "property": "orbital make-up of the electronic states", "method": {"name": "r²SCAN+rVV10, with Löwdin's projections of the states", "program": "our DFT code", "known_error": "In our tests on 61 crystals, our DFT code and VASP agreed within 0.05 eV on a centre and 1 point on a share nine times in ten, but another choice of orbitals often changes a share by 10 to 60% of itself, and typically moves a centre by 0.1 eV, or by 0.3 for an early metal's d and 0.7 for a metal's p."}, "notes": ["Our DFT code projects the states on free atoms' orbitals, made orthogonal by Löwdin's method, and our own script averages over energy, so counts and shares are approximate.", "A shell's centre is the mean energy of the middle 80% of its filled states, over all its element's atoms, and its marks are the means around their 10% and 90% points. Its count includes its share of the bonds, so a formally empty shell has one too.", "What a shell has below the lowest energy that is counted, as in the 2s bands of N, O and F, is left out, so its count can be short.", "Energies are from the valence-band top, and states are counted down to −12 eV. A shell may have gaps between its marks, so its centre is a mean and needn't be a level. Weight in a distant band can pull a mark far out, and the centre too.", "The shares of the highest filled and the lowest empty state are means over any states that are degenerate with them. Those within 0.3 eV can differ, since a flatter band nearby can outweigh that state.", "The rest of the states lies in shells that aren't named, such as most elements' outer s, or in no orbital, as between the atoms.", "The remaining notes are on the crystal's structure and ground state.", "In a crystal of molecules, the gap in r²SCAN+rVV10 was typically 35 to 45% narrower than by G₀W₀ in our tests."], "structure": {"cell": {"a": 6.238, "b": 7.063, "c": 13.783, "alpha": 80.99, "beta": 80.47, "gamma": 82.22}, "sites": [["C", "2i", 0.0096, 0.2621, 0.4338], ["C", "2i", 0.0206, 0.3145, 0.2136], ["C", "2i", 0.0463, 0.6912, 0.1709], ["C", "2i", 0.0655, 0.2626, 0.9229], ["C", "2i", 0.1354, 0.4808, 0.1768], ["C", "2i", 0.1248, 0.2716, 0.7386], ["C", "2i", 0.212, 0.2969, 0.2613], ["C", "2i", 0.228, 0.8199, 0.163], ["C", "2i", 0.235, 0.2542, 0.3698], ["C", "2i", 0.3654, 0.3834, 0.1753], ["C", "2i", 0.3748, 0.392, 0.3993], ["C", "2i", 0.3508, 0.0474, 0.3844], ["C", "2i", 0.4734, 0.2661, 0.094], ["H", "2i", 0.0281, 0.2168, 0.5118], ["H", "2i", 0.0925, 0.8335, 0.5877], ["H", "2i", 0.0498, 0.7129, 0.0101], ["H", "2i", 0.0763, 0.5922, 0.5731], ["H", "2i", 0.05, 0.3005, 0.6707], ["H", "2i", 0.1352, 0.1113, 0.9314], ["H", "2i", 0.156, 0.9698, 0.161], ["H", "2i", 0.1974, 0.353, 0.917], ["H", "2i", 0.1936, 0.1203, 0.7474], ["H", "2i", 0.2569, 0.3627, 0.7298], ["H", "2i", 0.3158, 0.7845, 0.227], ["H", "2i", 0.302, 0.542, 0.3865], ["H", "2i", 0.2581, 0.9467, 0.3608], ["H", "2i", 0.3469, 0.807, 0.0961], ["H", "2i", 0.3529, 0.1991, 0.0659], ["H", "2i", 0.363, 0.0027, 0.463], ["H", "2i", 0.387, 0.3564, 0.4785], ["H", "2i", 0.4043, 0.8454, 0.8781], ["H", "2i", 0.4782, 0.4682, 0.1971], ["H", "2i", 0.54, 0.3791, 0.3579], ["H", "2i", 0.5575, 0.3581, 0.0323], ["H", "2i", 0.515, 0.0394, 0.3419], ["O", "2i", 0.1606, 0.7401, 0.776]], "relaxed_in": "r²SCAN+rVV10", "starting_structure": "a measured one from the Crystallography Open Database"}, "values": {"filled_shells": {"C 2p": {"electrons_per_atom": 2.9, "centre_eV": -4.42, "lower_mark_eV": -7.8, "upper_mark_eV": -1.9}, "H 1s": {"electrons_per_atom": 0.7, "centre_eV": -4.4, "lower_mark_eV": -7.9, "upper_mark_eV": -2.7}, "O 2p": {"electrons_per_atom": 4.7, "centre_eV": -3.01, "lower_mark_eV": -6.3, "upper_mark_eV": 0.0}}, "shares_within_0.3_eV_of_the_valence_band_top_percent": {"O 2p": 58, "C 2p": 36, "H 1s": 2, "the rest": 5}, "shares_within_0.3_eV_of_the_conduction_band_bottom_percent": {"C 2p": 62, "O 2p": 17, "H 1s": 6, "the rest": 16}, "shares_of_the_highest_filled_state_percent": {"O 2p": 58, "C 2p": 36, "H 1s": 1, "the rest": 4}, "shares_of_the_lowest_empty_state_percent": {"C 2p": 49, "H 1s": 15, "O 2p": 12, "the rest": 23}}, "ground_state": {"method": "r²SCAN+rVV10", "program": "our DFT code", "energy_above_hull_meV_per_atom": 133, "magnetic_order": "none"}, "notes_on_the_results": {"notes": ["The remaining notes are on the crystal's structure and ground state.", "Its volume ends 8% smaller than in the measured structure from which it began. The calculation leaves out thermal and zero-point expansion."]}, "run_times": {"this_property": ["Our DFT code, r²SCAN+rVV10 single point with density of states (72 atoms, 48 k-points, 360-point k-mesh for the density of states): 3.8 min on 16 vCPUs (Intel Xeon)."]}}